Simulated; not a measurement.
{"formula": "AuInS2", "space_group": "R-3m", "property": "electric field gradients and quadrupole couplings", "method": {"name": "r²SCAN", "program": "dft", "known_error": "These runs use's own PAW data, which differ from the ground state's."}, "notes": ["The gradients are for atoms at rest. Vzz is the tensor's principal value of largest size. A coupling is the size of eQVzz/h, for the isotope's tabulated quadrupole moment Q (Stone, IAEA, INDC(NDS)-0833, 2021).", "Spin–orbit coupling is left out, which can move the gradients at and beside Au and In. In our tests it moved some heavy elements' by next to nothing, and Bi's in Bi₂Se₃ by over half.", "The remaining notes are on the crystal's structure and ground state.", "The gap in r²SCAN is typically 20 to 30% too narrow, by our tests."], "values": {"sites": {"Au": {"Vzz_1e21_V_per_m2": -49.9, "asymmetry": 0.0, "Vzz_axis": "along c (towards a neighbouring S)", "isotope": "197Au", "quadrupole_coupling_size_MHz": 660, "highest_NQR_line_MHz": 330}, "In": {"Vzz_1e21_V_per_m2": 2.14, "asymmetry": 0.0, "isotope": "115In", "quadrupole_coupling_size_MHz": 39.9, "highest_NQR_line_MHz": 6.65}, "S": {"Vzz_1e21_V_per_m2": 4.29, "asymmetry": 0.0, "isotope": "33S", "quadrupole_coupling_size_MHz": 7.2, "highest_NQR_line_MHz": 3.6}}}, "structure": {"cell": {"a": 3.882, "c": 21.91}, "sites": [["Au", "3a", 0, 0, 0], ["In", "3b", 0, 0, 0.5], ["S", "6c", 0, 0, 0.1042]], "relaxed_in": "r²SCAN", "starting_structure": "a calculated one from the Open Quantum Materials Database"}, "ground_state": {"method": "r²SCAN", "program": "dft", "energy_above_hull_meV_per_atom": 0, "magnetic_order": "none"}, "notes_on_the_results": {"notes": ["By Löwdin's projections in the DFT code, Au's d orbitals hold 9.69 electrons, and dxy + dx²−y² − (dxz + dyz)/2 − dz² is +0.26, with z along the axis of Vzz. These counts move charge from anions to cations, so they compare only between sites with like neighbours, and to about 0.03 electron. A positive imbalance makes Vzz more positive, but uneven p orbitals, which aren't counted, often outweigh it.", "The gradient at Au is less sure than the known error says. Those of linear gold(I) were 11 to 38% too small, and those of square-planar gold(III) up to 1.9 mm/s off, most of all where the measured one is near zero."]}, "run_times": {"this_property": ["r²SCAN single point with electric field gradients (4 atoms, 400 k-points): 9 s on 4 vCPUs (Intel Xeon).", "r²SCAN single point (4 atoms, 400 k-points): 4 s on 4 vCPUs (AMD EPYC).", "Together these used 52 vCPU-seconds."]}}